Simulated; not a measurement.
{"material": "amorphous SiO₂/largely crystalline HfO₂ with an oxide layer of 50% Po and 50% Zr", "family": "dipole layers between amorphous silica and largely crystalline hafnia", "design": {"dopant": "Zr", "codopant": "Po", "share": 50}, "added_cations_1e14_per_cm2": {"Po": 3.63, "Zr": 3.63}, "method": "Learned potentials made this structure. NEP89 quenched the two films, and PET-MAD relaxed them, and then, with every mass set to 25 u, melted the middle of the stack at 5000 K, held it at 3200 K for 4.5 ps, cooled it to 1400 K in 9 ps and then to 100 K, and relaxed it. r²SCAN at 500 eV (PAW, Γ point, dipole correction) then relaxed it for up to 12 steps, towards 0.12 eV/Å. Atoms tagged 0 stayed where the potentials put them, and those tagged 2 moved as one body. The undoped stacks' and crystalline oxides' values were calculated beforehand in the DFT code, with the same PAW files. A threshold shift is the vacuum step of a blank, which is the same stack with a layer of HfO₂, less this stack's.", "check_against_measurements": "This method missed its check: for six elements, differences between mean shifts were 0.32 V off, where 0.25 was allowed and predicting no change gives 0.44. That supports a large change's direction, and not its size. The other quantities are unchecked. No measured shift was compared for Po. No measured shift was compared for Zr.", "limits": "There is no silicon channel, gate metal or fixed charge, and the layer was put at the interface by hand. The potentials have no explicit long-range electrostatics. PET-MAD's energies favour large dipoles more than r²SCAN's do, so it probably exaggerates differences between layers. The slab's free faces can set its gap. The melt's height is fixed by an assumed volume for each oxide, which the added thickness mostly repeats.", "note": "This is one small glass. Its step scatters from glass to glass by 0.6 to 1.2 V, depending on the layer, so only the mean of many is a prediction. A state's shares are as the DFT code divides it among the atoms, and another division would give other shares.", "zero_of_the_shifts": "The blank only adds HfO₂ to HfO₂, which should shift nothing, yet its vacuum step lies 0.26 ± 0.05 V from that of the stack with no layer, for an unknown cause. So the zero of these shifts is unsure by about that much, and those from the blank were mostly more negative than the measured ones.", "threshold_shift_of_all_cells_V": {"mean": -0.656, "standard_error": 0.065, "cells": 125, "mean_from_the_stack_with_no_layer": -0.385}, "r2SCAN": {"vacuum_step_hafnia_less_silica_eV": 0.592, "slab_gap_eV": 2.41, "highest_filled_state_shares": {"O": 0.94, "Si": 0.0, "Hf": 0.06, "Po": 0.0, "Zr": 0.0}, "lowest_empty_state_shares": {"O": 0.47, "Si": 0.03, "Hf": 0.03, "Po": 0.48, "Zr": 0.0}, "threshold_shift_V": -1.046, "largest_force_left_eV_per_angstrom": 0.178, "dopants": {"Po": {"effective_coordination_number": 3.9, "oxygen_bond_angstrom": 2.096, "share_of_its_oxygens_on_Si": 0.27, "share_of_its_oxygens_on_Hf": 0.53}, "Zr": {"effective_coordination_number": 5.6, "oxygen_bond_angstrom": 2.093, "share_of_its_oxygens_on_Si": 0.2, "share_of_its_oxygens_on_Hf": 0.75}}, "Si_O_Si_bridges": 42, "oxygens_on_one_Si": 12, "O_O_bonds": 0}, "structure_from_the_learned_potentials": {"cell_angstrom": [10.5, 10.5, 30.0], "elements": "O O Si Si Si O O O Si O O Si O O Si O Si O Si Si O O O O O Si O Si O O O O Si O Si Si O O Si O O O O Si O O O O O O Si O O Si O O O O O O Si O Si O Si Si O O O Si Si O O O O O O O Hf O O Hf O Hf O Hf Hf O Hf O Hf Hf O O Hf O O O Hf O O O O O O Hf O O Hf O O Hf O O Hf O Hf O Hf O Hf Hf Hf O Hf O Hf O O O Hf O O O O O O O O O Hf O O Hf O O O Po O O O O Po O Po O Zr O Zr O Zr Po O O Zr O O O", "tags": "111000111001100110111010000111100000001000100111101011110011111010111000221111211121221112211211222122211221112111112111122122111212121122111112111111111111111111111111", "positions_angstrom": [[5.82, 9.043, 15.34], [8.851, 2.174, 10.232], [1.603, 7.135, 11.13], [5.177, 0.056, 7.066], [10.236, 8.836, 7.452], [8.065, 0.122, 8.765], [1.724, 3.932, 12.597], [3.216, 7.305, 11.356], [7.321, 2.995, 16.772], [1.141, 4.42, 7.845], [4.697, 5.555, 5.885], [0.356, 4.822, 12.671], [8.171, 2.215, 12.684], [2.021, 5.082, 5.48], [1.091, 3.98, 6.279], [1.25, 6.441, 9.688], [6.371, 8.102, 14.16], [6.965, 6.523, 7.028], [8.161, 0.727, 10.213], [4.638, 4.099, 9.443], [9.89, 4.164, 11.509], [5.476, 10.496, 8.629], [7.901, 6.532, 9.405], [4.266, 1.364, 6.667], [8.49, 2.088, 7.036], [3.159, 6.142, 6.011], [2.283, 10.496, 5.695], [5.259, 0.012, 10.206], [0.896, 6.298, 12.31], [1.911, 2.365, 10.498], [3.239, 4.895, 9.638], [9.384, 10.019, 6.656], [2.674, 8.983, 6.209], [4.204, 9.258, 6.786], [2.622, 1.268, 6.679], [8.585, 3.684, 6.692], [8.774, 4.814, 7.873], [2.877, 6.382, 7.598], [2.956, 1.682, 9.506], [6.706, 0.15, 6.459], [2.934, 7.616, 5.327], [1.292, 8.655, 7.04], [2.004, 3.398, 18.935], [8.154, 0.487, 7.187], [1.854, 2.555, 6.1], [9.077, 10.251, 11.159], [5.467, 3.919, 10.82], [4.468, 5.342, 16.657], [2.737, 1.612, 12.992], [9.471, 7.399, 7.259], [1.672, 2.402, 12.108], [7.084, 4.106, 6.101], [8.843, 7.755, 11.214], [9.393, 2.639, 11.709], [6.635, 0.672, 10.842], [4.626, 5.068, 13.425], [10.009, 3.853, 5.846], [5.543, 4.683, 8.249], [7.178, 6.811, 14.629], [0.849, 8.59, 11.207], [9.858, 8.893, 10.614], [5.001, 9.177, 11.035], [4.761, 7.704, 11.662], [2.164, 1.002, 8.239], [7.611, 6.693, 10.966], [2.068, 5.464, 8.661], [7.674, 5.488, 12.072], [4.097, 2.659, 8.929], [3.824, 0.708, 10.487], [8.352, 6.4, 7.891], [6.032, 5.204, 6.775], [10.206, 9.215, 9.032], [9.323, 3.444, 23.028], [1.817, 10.304, 22.41], [9.877, 1.914, 21.041], [9.897, 3.627, 19.087], [3.654, 0.245, 15.324], [2.614, 3.512, 15.208], [3.26, 8.705, 22.858], [9.195, 5.593, 17.163], [7.598, 4.54, 20.894], [8.611, 5.271, 19.14], [9.902, 8.788, 24.673], [5.847, 3.805, 21.685], [1.848, 1.71, 24.334], [3.029, 1.668, 22.672], [0.512, 7.147, 17.187], [5.0, 5.826, 21.749], [7.408, 0.425, 13.364], [4.077, 3.486, 22.824], [8.634, 1.525, 22.824], [0.56, 0.191, 20.659], [0.633, 10.127, 15.494], [6.758, 4.861, 23.569], [5.969, 0.089, 21.609], [10.327, 7.056, 15.348], [9.714, 7.138, 22.787], [7.16, 7.851, 24.6], [5.885, 6.725, 23.648], [10.084, 4.672, 14.046], [9.828, 10.28, 22.533], [1.452, 3.66, 22.535], [1.929, 8.756, 24.488], [7.168, 1.208, 20.307], [4.713, 6.988, 19.126], [0.574, 7.031, 24.248], [1.671, 6.92, 22.55], [1.975, 1.868, 20.865], [6.055, 7.545, 20.646], [2.308, 5.209, 20.785], [1.84, 5.135, 24.558], [5.97, 10.46, 16.758], [5.157, 9.296, 20.088], [7.216, 8.99, 13.078], [8.727, 8.73, 19.191], [7.481, 9.822, 17.83], [8.668, 5.348, 22.789], [2.738, 8.359, 20.921], [0.781, 3.658, 20.587], [5.502, 0.949, 13.396], [0.949, 6.993, 20.605], [2.971, 5.281, 22.849], [0.46, 3.493, 24.229], [2.115, 0.035, 19.138], [8.33, 8.648, 23.194], [9.844, 1.528, 24.516], [3.398, 1.8, 19.318], [10.109, 5.317, 21.044], [0.574, 1.542, 16.968], [7.327, 10.441, 23.192], [1.596, 3.199, 16.927], [9.864, 5.319, 24.569], [9.66, 0.307, 19.044], [5.344, 8.496, 22.411], [7.384, 6.952, 22.201], [9.82, 8.789, 17.426], [3.89, 6.871, 23.91], [4.256, 0.129, 23.096], [7.576, 3.954, 15.498], [7.613, 9.087, 20.943], [8.563, 2.016, 19.26], [6.741, 2.267, 22.558], [4.493, 1.39, 20.947], [0.636, 10.378, 24.122], [7.478, 7.04, 19.248], [4.321, 10.237, 17.851], [10.487, 8.797, 20.456], [3.158, 5.424, 15.155], [2.23, 8.566, 17.128], [8.554, 1.939, 17.175], [3.112, 1.951, 17.303], [4.678, 3.634, 19.784], [3.753, 10.428, 13.411], [5.975, 6.916, 10.974], [6.207, 4.121, 12.76], [0.175, 1.803, 12.28], [2.164, 0.042, 16.714], [7.362, 3.751, 18.256], [8.823, 5.75, 15.238], [10.0, 6.868, 19.067], [9.515, 0.118, 16.581], [3.651, 5.253, 18.794], [6.078, 1.952, 16.608], [1.63, 5.325, 16.783], [3.406, 8.711, 19.011], [4.948, 7.81, 13.277], [2.019, 6.973, 18.898], [8.028, 0.282, 15.161]]}, "structure_after_r2SCAN": {"cell_angstrom": [10.5, 10.5, 30.0], "elements": "O O Si Si Si O O O Si O O Si O O Si O Si O Si Si O O O O O Si O Si O O O O Si O Si Si O O Si O O O O Si O O O O O O Si O O Si O O O O O O Si O Si O Si Si O O O Si Si O O O O O O O Hf O O Hf O Hf O Hf Hf O Hf O Hf Hf O O Hf O O O Hf O O O O O O Hf O O Hf O O Hf O O Hf O Hf O Hf O Hf Hf Hf O Hf O Hf O O O Hf O O O O O O O O O Hf O O Hf O O O Po O O O O Po O Po O Zr O Zr O Zr Po O O Zr O O O", "tags": "111000111001100110111010000111100000001000100111101011110011111010111000221111211121221112211211222122211221112111112111122122111212121122111112111111111111111111111111", "positions_angstrom": [[5.431, 9.716, 15.021], [8.758, 2.357, 10.119], [1.61, 7.238, 11.072], [5.177, 0.056, 7.066], [10.236, 8.836, 7.452], [8.065, 0.122, 8.765], [1.598, 3.983, 12.515], [3.218, 7.462, 11.257], [6.943, 3.769, 16.523], [1.141, 4.42, 7.845], [4.697, 5.555, 5.885], [0.332, 4.988, 12.685], [7.993, 2.618, 12.554], [2.021, 5.082, 5.48], [1.091, 3.98, 6.279], [1.244, 6.485, 9.659], [6.209, 8.593, 14.103], [6.965, 6.523, 7.028], [8.17, 0.859, 10.156], [4.653, 4.161, 9.501], [9.769, 4.467, 11.507], [5.476, 10.496, 8.629], [7.96, 6.513, 9.442], [4.266, 1.364, 6.667], [8.49, 2.088, 7.036], [3.159, 6.142, 6.011], [2.283, 10.496, 5.695], [5.247, 0.157, 10.196], [1.001, 6.414, 12.312], [1.792, 2.444, 10.393], [3.23, 4.943, 9.655], [9.384, 10.019, 6.656], [2.674, 8.983, 6.209], [4.204, 9.258, 6.786], [2.622, 1.268, 6.679], [8.585, 3.684, 6.692], [8.774, 4.814, 7.873], [2.877, 6.382, 7.598], [2.918, 1.767, 9.49], [6.706, 0.15, 6.459], [2.934, 7.616, 5.327], [1.292, 8.655, 7.04], [1.616, 4.338, 18.737], [8.154, 0.487, 7.187], [1.854, 2.555, 6.1], [9.123, 10.427, 11.091], [5.452, 4.086, 10.89], [4.28, 5.936, 16.625], [2.401, 1.478, 12.795], [9.471, 7.399, 7.259], [1.482, 2.473, 11.994], [7.084, 4.106, 6.101], [8.756, 7.94, 11.206], [9.237, 2.946, 11.577], [6.639, 0.844, 10.789], [4.532, 5.418, 13.504], [10.009, 3.853, 5.846], [5.543, 4.683, 8.249], [7.031, 7.473, 14.832], [0.822, 8.672, 11.19], [9.837, 9.014, 10.616], [5.019, 9.348, 11.05], [4.749, 7.866, 11.6], [2.164, 1.002, 8.239], [7.57, 6.827, 10.973], [2.068, 5.464, 8.661], [7.573, 5.832, 12.288], [4.067, 2.742, 8.925], [3.803, 0.824, 10.47], [8.352, 6.4, 7.891], [6.032, 5.204, 6.775], [10.206, 9.215, 9.032], [8.93, 4.332, 22.845], [1.424, 11.192, 22.227], [9.473, 2.764, 20.842], [9.466, 4.47, 18.945], [3.491, 1.066, 15.235], [2.362, 4.31, 15.034], [2.867, 9.593, 22.675], [8.978, 6.211, 16.917], [7.192, 5.411, 20.659], [8.203, 6.113, 18.913], [9.509, 9.676, 24.49], [5.465, 4.7, 21.541], [1.455, 2.598, 24.152], [2.636, 2.556, 22.489], [0.286, 8.025, 16.998], [4.603, 6.724, 21.552], [7.21, 0.85, 13.214], [3.684, 4.374, 22.641], [8.242, 2.413, 22.641], [0.172, 1.054, 20.48], [0.347, 10.995, 15.351], [6.366, 5.749, 23.386], [5.567, 0.973, 21.446], [10.161, 7.767, 15.112], [9.321, 8.026, 22.604], [6.768, 8.739, 24.416], [5.492, 7.613, 23.465], [10.084, 5.034, 14.09], [9.435, 11.168, 22.35], [1.06, 4.548, 22.352], [1.536, 9.644, 24.305], [6.757, 2.081, 20.106], [4.34, 7.885, 18.938], [0.181, 7.919, 24.065], [1.278, 7.808, 22.366], [1.566, 2.764, 20.673], [5.672, 8.429, 20.466], [1.906, 6.104, 20.59], [1.447, 6.023, 24.374], [5.615, 11.233, 16.532], [4.759, 10.191, 19.937], [7.103, 9.401, 13.012], [8.345, 9.545, 18.984], [7.075, 10.598, 17.649], [8.275, 6.236, 22.606], [2.328, 9.259, 20.748], [0.37, 4.544, 20.41], [5.318, 1.41, 13.178], [0.541, 7.873, 20.43], [2.578, 6.169, 22.666], [0.067, 4.381, 24.046], [1.755, 0.912, 18.924], [7.937, 9.536, 23.012], [9.451, 2.416, 24.333], [3.022, 2.764, 19.187], [9.715, 6.205, 20.872], [0.256, 2.432, 16.784], [6.934, 11.329, 23.009], [1.268, 4.087, 16.721], [9.471, 6.207, 24.386], [9.281, 1.162, 18.817], [4.952, 9.384, 22.228], [6.988, 7.836, 22.016], [9.501, 9.608, 17.227], [3.497, 7.759, 23.727], [3.863, 1.017, 22.913], [7.187, 4.589, 15.112], [7.237, 9.954, 20.726], [8.167, 2.853, 19.065], [6.351, 3.152, 22.375], [4.085, 2.273, 20.788], [0.243, 11.266, 23.939], [7.104, 7.882, 19.056], [4.009, 11.019, 17.647], [10.083, 9.663, 20.251], [3.115, 6.13, 15.048], [1.938, 9.41, 16.89], [8.188, 2.76, 16.953], [2.782, 2.835, 17.16], [4.252, 4.523, 19.629], [3.735, 10.7, 13.524], [5.944, 7.072, 10.872], [6.119, 4.409, 12.973], [-0.062, 2.03, 12.152], [1.889, 0.931, 16.575], [6.967, 4.613, 17.948], [8.769, 6.395, 15.026], [9.63, 7.673, 18.816], [9.234, 0.96, 16.432], [3.247, 6.149, 18.673], [5.711, 2.718, 16.375], [1.483, 6.225, 16.64], [3.058, 9.6, 18.868], [4.916, 8.01, 13.212], [1.642, 7.89, 18.734], [7.667, 0.932, 15.057]]}, "run_times": ["melt and quench of 2 cells with the learned potential PET-MAD, 64 runs (168 atoms): 2,238 to 5,325 s each on 4 vCPUs (AMD EPYC, Intel Xeon).", "r²SCAN relaxation, 127 runs (168 atoms): 553 to 5,381 s each on 16 vCPUs (AMD EPYC, Intel Xeon).", "HSE06 single point, 4 runs (168 atoms): 785 to 1,457 s each on 16 vCPUs (AMD EPYC, Intel Xeon)."]}